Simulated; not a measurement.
{"formula": "Y2OSe2", "space_group": "Pnma", "property": "electric field gradients and quadrupole couplings", "method": {"name": "r²SCAN", "program": "dft", "known_error": "In our tests on 74 crystals, 83 quadrupole couplings of various elements lay typically 10% from the measured ones, and within 25% four times in five, though small ones can be far off."}, "notes": ["The gradients are for atoms at rest. Vzz is the tensor's principal value of largest size. A coupling is the size of eQVzz/h, for the isotope's tabulated quadrupole moment Q (Stone, IAEA, INDC(NDS)-0833, 2021). A site's number counts its element's sites in the structure's order.", "The remaining notes are on the crystal's structure and ground state.", "The gap in r²SCAN is typically 20 to 30% too narrow, by our tests."], "structure": {"cell": {"a": 16.098, "b": 3.911, "c": 6.992}, "sites": [["Y", "4c", 0.0381, 0.25, 0.1963], ["Y", "4c", 0.1593, 0.25, 0.759], ["O", "4c", 0.0301, 0.25, 0.8729], ["Se", "4c", 0.318, 0.25, 0.5512], ["Se", "4c", 0.402, 0.25, 0.0108]], "relaxed_in": "r²SCAN", "starting_structure": "a guess, made by putting other elements into another crystal's structure, and relaxing or resizing it with learned potentials"}, "values": {"sites": {"Y1": {"Vzz_1e21_V_per_m2": 8.15, "asymmetry": 0.29}, "Y2": {"Vzz_1e21_V_per_m2": -4.54, "asymmetry": 0.08}, "O": {"Vzz_1e21_V_per_m2": -0.82, "asymmetry": 0.16, "Vzz_axis": "at 42° to its shortest bond (to Y)", "isotope": "17O", "quadrupole_coupling_size_MHz": 0.508, "highest_NQR_line_MHz": 0.152}, "Se1": {"Vzz_1e21_V_per_m2": -1.41, "asymmetry": 0.15}, "Se2": {"Vzz_1e21_V_per_m2": 4.21, "asymmetry": 0.68}}}, "ground_state": {"method": "r²SCAN", "program": "dft", "energy_above_hull_meV_per_atom": 13, "magnetic_order": "none"}, "notes_on_the_results": {"notes": ["By Löwdin's projections, O's p orbital along the axis of Vzz holds 1.67 electrons, and the two across it 1.66 each on average. These counts move charge from anions to cations, so they compare only between sites with like neighbours, and to about 0.03 electron. In our tests an imbalance of under 0.2 electron followed the gradient poorly.", "The remaining notes are on the crystal's structure and ground state.", "An estimate puts this formula's other structure higher. It rests on a stored DFT result in the DFT code's r²SCAN+rVV10, shifted by a fit to the scale of the DFT code's r²SCAN. Only the shift depends on a structure that a learned potential relaxed."]}, "run_times": {"this_property": ["r²SCAN single point with electric field gradients (20 atoms, 100 k-points): 33 s on 4 vCPUs (AMD EPYC).", "r²SCAN single point (20 atoms, 100 k-points): 35 s on 4 vCPUs (AMD EPYC).", "Together these used 4.5 vCPU-minutes."]}}